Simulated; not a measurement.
{"formula": "K2ZnSi", "space_group": "Cmcm", "property": "refractive index and optical absorption", "method": {"name": "r²SCAN by independent particles, moved to HSE06's gap, without excitons, local fields, phonons or spin–orbit coupling", "program": "dft", "known_error": "In our tests on 54 crystals with direct gaps over 1.2 eV, it missed the refractive index measured below the gap by 3% on average, while Abbe numbers were about a quarter too high, and absorption near the edge was often only half the measured."}, "values": {"refractive_index_at_long_wavelengths": 2.9, "electronic_permittivity": 8.41, "refractive_index_at_589_nm": 4.25, "refractive_index_at_589_nm_by_polarisation": {"along a": 3.04, "along b": 4.53, "along c": 4.95}, "birefringence_at_long_wavelengths": 0.537, "birefringence_at_589_nm": 1.906, "abbe_number": null, "onset_of_direct_absorption_at_1_per_μm_eV": 1.11, "onset_above_band_gap_eV": 0.35, "onset_of_direct_absorption_at_10_per_μm_eV": 2.03, "direct_absorption_at_589_nm_per_μm": 17, "efficiency_of_an_ideal_solar_cell_0.5_μm_thick_by_direct_absorption_percent": 18.0}, "structure": {"cell": {"a": 10.407, "b": 7.749, "c": 6.054}, "sites": [["K", "8g", 0.168, 0.3564, 0.25], ["Zn", "4a", 0, 0, 0], ["Si", "4c", 0, 0.7679, 0.25]], "relaxed_in": "r²SCAN", "starting_structure": "a calculated one from the Alexandria database"}, "ground_state": {"method": "r²SCAN", "program": "dft", "energy_above_hull_meV_per_atom": 0, "magnetic_order": "none"}, "notes_on_the_results": {"notes": ["Every transition is moved up by 0.28 eV, which makes the least direct gap 1.07 eV, as in HSE06. The band gap in HSE06 is 0.77 eV, and without phonons nothing is absorbed between the two.", "The transition across r²SCAN's least direct gap, at Γ, is weak: its Kane energy 2|p|²/m is 0.23 eV, as a mean over polarisations (0.68 along a, 0.00 along b and 0.00 along c). The first transition at that point whose mean Kane energy is 1 eV or more lies 0.86 eV higher.", "Some polarisation reaches 1 per μm at 1.07 eV, and at 1.86 eV all of them do, a spread of 0.79 eV. By axis, it is first reached at 1.07 eV along a, 1.32 eV along b and 1.86 eV along c.", "Up to 8 eV, the mean ε₂, smoothed by 0.1 eV, has peaks of 1.3 at 1.4 eV, 16 at 2.5 eV and 6.1 at 5.3 eV.", "Light of 589 nm lies above the direct gap, so the index there is the real part of a complex one, which we haven't tested and which can change fast with the wavelength. The mean index doesn't rise from 656 nm to 486, where it is 3.81 and 3.47, so it has no Abbe number.", "Sunlight (AM1.5G) offers 56.4 mA/cm² above the band gap of 0.77 eV, of which a film 500 nm thick on a mirror, with no reflection at its front, absorbs 40.7 by direct transitions. With only the radiative loss of a perfect absorber with that gap, a film's efficiency would be 18.0%. With so indirect a gap a real film also absorbs with a phonon's help, as silicon does, and could be far more efficient.", "The onsets share the error of HSE06's gap. In our tests on 27 semiconductors to which it gave under 1 eV, HSE06 missed the measured gap by 0.2 eV on average.", "The remaining notes are on the crystal's structure and ground state.", "At its size, the gap in r²SCAN is typically 20 to 40% too narrow, by our tests, and can be under half the real one."]}, "run_times": {"this_property": ["HSE06 single point with band energies (8 atoms, 105 k-points, bands at 5 k-points): 27 s on 16 vCPUs (Intel Xeon).", "r²SCAN single point with independent-particle optics (8 atoms, 144 k-points, 72-point k-mesh for the optics, 78 bands, k·p interpolation between the k-points): 62 s on 4 vCPUs (Intel Xeon).", "r²SCAN single point with independent-particle optics (8 atoms, 144 k-points, 1 k-point for the optics, 14 empty bands): 25 s on 4 vCPUs (Intel Xeon).", "Together these used 13 vCPU-minutes."]}}